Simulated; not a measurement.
{"formula": "NaEuHgSb", "space_group": "F-43m", "property": "magnetic ordering temperature, exchange couplings and magnons", "method": {"name": "r²SCAN+U (U = 5.4 eV on Eu) linear response, with a classical Monte Carlo", "program": "The DFT code and UppASD 6.0.2", "known_error": "It gave 0.5 to 2.9 times the measured one, and came within a quarter for none."}, "notes": ["These values belong to the calculated collinear order, which may well not be the real one, and another order would have others.", "The spins are turned slightly, with all the electrons free to relax, and the energy is mapped on E = −Σ J e·e over pairs of unit vectors, so a positive J favours parallel spins.", "The model leaves out anisotropy, which can hold a collinear order against a small gain.", "The Curie–Weiss temperature is much rougher than an ordering temperature, and can have the wrong sign where couplings compete.", "A coupling's neighbours are the number of such pairs that an atom of its first site has, on average.", "With the same couplings, quantum spins S would have mean-field and Curie–Weiss temperatures (S + 1)/S times as large as these classical ones.", "The model leaves out the spins' dipolar energy, which matters where they order at a few kelvin.", "With a U the couplings and magnons may still be too strong. Classical spins order too low, which can hide that in the temperature.", "The values leave out spin–orbit coupling.", "The remaining notes are on the crystal's structure and ground state.", "r²SCAN can make the volume of a compound of divalent Eu 5% too small.", "r²SCAN puts europium's filled 4f states too high, so the real gap may be much wider than r²SCAN's.", "The ground state's two gaps alone don't show whether spin–orbit coupling has inverted the bands.", "With spin–orbit coupling a gap in r²SCAN+rVV10 is usually too narrow, unless the bands are inverted, so it needn't be nearer the real one than the gap without.", "r²SCAN+rVV10 can choose the wrong magnetic order, or give one to a crystal that really has none."], "caution": "Some of these results are doubtful; see the notes after them.", "values": {"curie_temperature_K": null, "mean_field_temperature_K": null, "curie_weiss_temperature_K": -12, "model_keeps_the_order": false, "magnon_bandwidth_meV": null, "mean_spins_with_what_they_induce_μB": {"Eu": 7.0}, "chief_couplings": [{"pair": "Eu–Eu", "distance_Å": 5.38, "neighbours": 12, "J_meV": -0.3}, {"pair": "Eu–Eu", "distance_Å": 7.61, "neighbours": 6, "J_meV": 0.16}, {"pair": "Eu–Eu", "distance_Å": 10.76, "neighbours": 12, "J_meV": -0.05}]}, "structure": {"cell": {"a": 7.61}, "sites": [["Na", "4a", 0, 0, 0], ["Eu", "4b", 0.5, 0.5, 0.5], ["Hg", "4c", 0.25, 0.25, 0.25], ["Sb", "4d", 0.75, 0.75, 0.75]], "relaxed_in": "r²SCAN+rVV10", "starting_structure": "a calculated one from the Open Quantum Materials Database"}, "ground_state": {"method": "r²SCAN+rVV10", "program": "dft", "energy_above_hull_meV_per_atom": 0, "magnetic_order": "ferromagnetic"}, "notes_on_the_results": {"notes": ["Europium's couplings are weak, so they can be sensitive to the PAW data, to the U, and to the orbitals on which that acts, which here are orthogonalised pseudo-atomic ones.", "In this calculation it is an insulator.", "All of one atom's couplings add up to: Eu −3.02 meV. The model fades them out between 7 and 14 Å, and each sum is of the faded ones, though the chief couplings are given whole.", "Cooled in UppASD, the model ends in another collinear order, 2.5 meV per spin below this order. In that state the Eu–Eu pairs at 5.38 Å that are parallel in this order have a mean cosine of −0.33, and the Eu–Eu pairs at 9.32 Å that are parallel in this order have a mean cosine of −0.33.", "In a classical Monte Carlo (UppASD) the cooled state orders at 4.3 K, against 7.5 K in mean field. Since that state isn't the collinear order that was calculated, neither of its temperatures is given as a value. Couplings from small turns may not hold so far from the calculated order, so they suggest only that turning some spins would lower it.", "The response is on a k-mesh of 216 points, with a smearing of 0.05 eV."]}, "run_times": {"this_property": ["r²SCAN+U single point (4 atoms, 5×5×5 k-mesh, spin-polarised, light settings): 8 s on 4 vCPUs (Intel Xeon).", "r²SCAN+U single point with exchange couplings (4 atoms, 6×6×6 k-mesh, spin-polarised): 6.4 min on 4 vCPUs (Intel Xeon).", "UppASD, classical Heisenberg Monte Carlo temperature scan with the model's ground state (1 spin and 43 couplings per cell, supercells of some thousands of spins): 2.1 min on 2 vCPUs (AMD EPYC).", "Together these used 31 vCPU-minutes."]}}